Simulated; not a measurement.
{"material": "amorphous Hf₀.₆Si₀.₄O₁.₄₅N₀.₃₆ on GaN", "family": "amorphous insulators on GaN and silicon carbide", "design": {"channel": "GaN", "host": "Hf", "guest": "Si", "share": 0.4, "nitrogen": 0.2}, "what": "one periodic stack of amorphous Hf₀.₆Si₀.₄O₁.₄₅N₀.₃₆ and GaN(0001), with two interfaces", "formula": "Ga120Hf24H18N136O65Si16", "method": "Quenched from the melt with the learned potential PET-MAD, and partly relaxed in r²SCAN with the channel's inner planes held. The barriers use this stack's line-up, HSE06 edges for the channel, and dielectric-dependent PBE0 edges for the vibrating glass. The channel is two mirrored halves, whose backs are capped with hydrogen and face each other across a gap.", "check_against_measurements": {"summary": "Barriers for holes were compared with 18 photoemission values from three groups, mostly of simple oxides on GaN. A change of insulator within one group's values was 0.63 eV off, against 1.03 eV for predicting no change, but among the metal oxides alone it was hardly better than predicting no change. Barriers for electrons failed the same check (1.6 eV off, no better than no change), and oxynitrides, the interface's own dipole and the other properties are unchecked.", "properties": {"barrier for holes": {"bar": "missed, with an error in a change of 0.63 eV, where 0.5 was allowed and predicting no change gives 1.03", "least_change_taken_as_resolved": "0.65 eV"}}, "failed": {"barrier for electrons": "an error in a change of 1.63 eV, against a bar of 0.50 and 1.60 for predicting no change"}}, "known_limit": "Against 12 measured cases on GaN and SiC, ten of this method's conduction edges were within about 0.8 eV, as often high as low. MgO's was about 3 eV too low, and that of an oxide of Al and Ti 1.5 eV too high. So a change in the barrier for electrons between insulators was no better than predicting none.", "caveats": ["By our own rule, a cell is partly crystallised if its cations' strongest Bragg peak is over half a perfect crystal's. Glassy ones have 0.15 to 0.4 of it, and some lie between.", "The hybrid's gaps of these glasses can miss those of real films by about 2 eV either way. Silica's is 9.9 eV against a measured 8.9 (Afanas'ev and Stesmans, 2000), and MgO's barriers on GaN are 2.3 eV for holes and 0.1 for electrons, against a measured 1.2 and 2.8 (Supardan and colleagues, 2019)."], "against_photoemission": "This very pair wasn't compared. In the check's HfO₂ on GaN, the barrier for holes is 0.31 eV above the median of 2 series of measurements (whose values span 1.3 eV). Nitrogen moves the valence edge, and this design may miss by another amount.", "quench_ps": 13.8, "partly_crystallised": false, "strongest_bragg_peak_of_the_cations": 0.257, "barriers_ev": {"electrons": 2.219, "holes": 0.367}, "r2scan_gap_at_one_k_point_ev": 1.931, "largest_force_left_ev_angstrom": 0.047, "structure_from_learned_potential": {"lattice_angstrom": [[9.567, 5.524, 0.0], [-9.567, 5.524, 0.0], [0.0, 0.0, 46.318]], "sites_fractional": [["Ga", 0.0017, 0.5037, 0.6067], ["Ga", 0.1641, 0.8341, 0.6059], ["Ga", 0.9991, 0.0101, 0.6033], ["Ga", 0.1664, 0.3361, 0.6051], ["Ga", 0.3352, 0.6715, 0.6049], ["Ga", 0.3327, 0.1672, 0.6071], ["Ga", 0.4946, 0.4945, 0.6081], ["Ga", 0.6608, 0.8311, 0.6051], ["Ga", 0.4967, 0.9981, 0.6054], ["Ga", 0.6679, 0.3387, 0.6049], ["Ga", 0.8338, 0.6739, 0.6068], ["Ga", 0.8306, 0.1638, 0.5983], ["N", 0.1673, 0.6693, 0.5919], ["N", 0.3312, 0.0001, 0.5922], ["N", 0.1685, 0.1721, 0.5912], ["N", 0.3329, 0.5029, 0.5923], ["N", 0.4983, 0.8338, 0.5903], ["N", 0.4987, 0.3325, 0.5919], ["N", 0.6624, 0.6625, 0.5931], ["N", 0.8263, 0.9962, 0.5893], ["N", 0.6642, 0.1675, 0.5921], ["N", 0.8378, 0.5082, 0.5925], ["N", 0.9996, 0.8401, 0.5921], ["N", 0.9968, 0.3347, 0.5919], ["Ga", 0.1673, 0.6675, 0.5498], ["Ga", 0.3327, 0.0002, 0.5501], ["Ga", 0.1678, 0.1676, 0.5494], ["Ga", 0.3344, 0.5009, 0.55], ["Ga", 0.4998, 0.8332, 0.5491], ["Ga", 0.4992, 0.3334, 0.55], ["Ga", 0.6658, 0.6651, 0.5504], ["Ga", 0.8322, 0.9979, 0.5478], ["Ga", 0.6644, 0.1666, 0.549], ["Ga", 0.8345, 0.5018, 0.5501], ["Ga", 0.9999, 0.8336, 0.5498], ["Ga", 0.0014, 0.3354, 0.549], ["N", 0.0, 0.5, 0.5359], ["N", 0.1667, 0.8333, 0.5359], ["N", 0.0, 0.0, 0.5359], ["N", 0.1667, 0.3333, 0.5359], ["N", 0.3333, 0.6667, 0.5359], ["N", 0.3333, 0.1667, 0.5359], ["N", 0.5, 0.5, 0.5359], ["N", 0.6667, 0.8333, 0.5359], ["N", 0.5, 0.0, 0.5359], ["N", 0.6667, 0.3333, 0.5359], ["N", 0.8333, 0.6667, 0.5359], ["N", 0.8333, 0.1667, 0.5359], ["Ga", 0.0, 0.5, 0.4936], ["Ga", 0.1667, 0.8333, 0.4936], ["Ga", 0.0, 0.0, 0.4936], ["Ga", 0.1667, 0.3333, 0.4936], ["Ga", 0.3333, 0.6667, 0.4936], ["Ga", 0.3333, 0.1667, 0.4936], ["Ga", 0.5, 0.5, 0.4936], ["Ga", 0.6667, 0.8333, 0.4936], ["Ga", 0.5, 0.0, 0.4936], ["Ga", 0.6667, 0.3333, 0.4936], ["Ga", 0.8333, 0.6667, 0.4936], ["Ga", 0.8333, 0.1667, 0.4936], ["N", 0.1667, 0.6667, 0.4798], ["N", 0.3333, 1.0, 0.4798], ["N", 0.1667, 0.1667, 0.4798], ["N", 0.3333, 0.5, 0.4798], ["N", 0.5, 0.8333, 0.4798], ["N", 0.5, 0.3333, 0.4798], ["N", 0.6667, 0.6667, 0.4798], ["N", 0.8333, 1.0, 0.4798], ["N", 0.6667, 0.1667, 0.4798], ["N", 0.8333, 0.5, 0.4798], ["N", 0.0, 0.8333, 0.4798], ["N", 1.0, 0.3333, 0.4798], ["Ga", 0.1667, 0.6667, 0.4375], ["Ga", 0.3333, 1.0, 0.4375], ["Ga", 0.1667, 0.1667, 0.4375], ["Ga", 0.3333, 0.5, 0.4375], ["Ga", 0.5, 0.8333, 0.4375], ["Ga", 0.5, 0.3333, 0.4375], ["Ga", 0.6667, 0.6667, 0.4375], ["Ga", 0.8333, 1.0, 0.4375], ["Ga", 0.6667, 0.1667, 0.4375], ["Ga", 0.8333, 0.5, 0.4375], ["Ga", 0.0, 0.8333, 0.4375], ["Ga", 1.0, 0.3333, 0.4375], ["N", 0.0, 0.5, 0.4237], ["N", 0.1667, 0.8333, 0.4237], ["N", 0.0, 0.0, 0.4237], ["N", 0.1667, 0.3333, 0.4237], ["N", 0.3333, 0.6667, 0.4237], ["N", 0.3333, 0.1667, 0.4237], ["N", 0.5, 0.5, 0.4237], ["N", 0.6667, 0.8333, 0.4237], ["N", 0.5, 0.0, 0.4237], ["N", 0.6667, 0.3333, 0.4237], ["N", 0.8333, 0.6667, 0.4237], ["N", 0.8333, 0.1667, 0.4237], ["Ga", 0.0, 0.5, 0.3815], ["Ga", 0.1667, 0.8333, 0.3815], ["Ga", 0.0, 0.0, 0.3815], ["Ga", 0.1667, 0.3333, 0.3815], ["Ga", 0.3333, 0.6667, 0.3815], ["Ga", 0.3333, 0.1667, 0.3815], ["Ga", 0.5, 0.5, 0.3815], ["Ga", 0.6667, 0.8333, 0.3815], ["Ga", 0.5, 0.0, 0.3815], ["Ga", 0.6667, 0.3333, 0.3815], ["Ga", 0.8333, 0.6667, 0.3815], ["Ga", 0.8333, 0.1667, 0.3815], ["N", 0.1667, 0.6667, 0.3676], ["N", 0.3333, 1.0, 0.3676], ["N", 0.1667, 0.1667, 0.3676], ["N", 0.3333, 0.5, 0.3676], ["N", 0.5, 0.8333, 0.3676], ["N", 0.5, 0.3333, 0.3676], ["N", 0.6667, 0.6667, 0.3676], ["N", 0.8333, 1.0, 0.3676], ["N", 0.6667, 0.1667, 0.3676], ["N", 0.8333, 0.5, 0.3676], ["N", 0.0, 0.8333, 0.3676], ["N", 1.0, 0.3333, 0.3676], ["H", 0.3333, 1.0, 0.3456], ["H", 0.1667, 0.1667, 0.3456], ["H", 0.3333, 0.5, 0.3456], ["H", 0.5, 0.8333, 0.3456], ["H", 0.6667, 0.6667, 0.3456], ["H", 0.6667, 0.1667, 0.3456], ["H", 0.8333, 0.5, 0.3456], ["H", 0.0, 0.8333, 0.3456], ["H", 1.0, 0.3333, 0.3456], ["Ga", 0.0012, 0.5047, 0.9987], ["Ga", 0.1666, 0.8396, 0.999], ["Ga", 0.0015, 0.0006, 0.0007], ["Ga", 0.1707, 0.3367, 0.0003], ["Ga", 0.3356, 0.6745, 0.0015], ["Ga", 0.3362, 0.1734, 0.9974], ["Ga", 0.5036, 0.5071, 0.9991], ["Ga", 0.67, 0.8375, 0.0018], ["Ga", 0.5024, 0.0066, 0.003], ["Ga", 0.6654, 0.3338, 0.0005], ["Ga", 0.8334, 0.6693, 0.0007], ["Ga", 0.841, 0.1689, 0.0041], ["N", 0.1652, 0.6695, 0.0129], ["N", 0.3347, 0.0065, 0.0135], ["N", 0.1686, 0.1684, 0.0135], ["N", 0.3352, 0.506, 0.0133], ["N", 0.5027, 0.839, 0.0154], ["N", 0.5022, 0.3389, 0.0136], ["N", 0.6675, 0.6701, 0.0142], ["N", 0.8369, 0.0004, 0.0152], ["N", 0.6716, 0.1702, 0.0149], ["N", 0.8344, 0.501, 0.0129], ["N", 0.0, 0.8354, 0.0147], ["N", 0.0075, 0.3434, 0.0142], ["Ga", 0.166, 0.6669, 0.0557], ["Ga", 0.3327, 0.001, 0.0558], ["Ga", 0.1673, 0.1666, 0.0557], ["Ga", 0.3339, 0.5007, 0.0558], ["Ga", 0.5005, 0.834, 0.057], ["Ga", 0.4998, 0.3338, 0.0556], ["Ga", 0.6665, 0.6665, 0.0562], ["Ga", 0.8341, 0.9993, 0.057], ["Ga", 0.6671, 0.1673, 0.0569], ["Ga", 0.8338, 0.5001, 0.0557], ["Ga", 0.0002, 0.8337, 0.0563], ["Ga", 0.0023, 0.3361, 0.0564], ["N", 0.0, 0.5, 0.0699], ["N", 0.1667, 0.8333, 0.0699], ["N", 0.0, 0.0, 0.0699], ["N", 0.1667, 0.3333, 0.0699], ["N", 0.3333, 0.6667, 0.0699], ["N", 0.3333, 0.1667, 0.0699], ["N", 0.5, 0.5, 0.0699], ["N", 0.6667, 0.8333, 0.0699], ["N", 0.5, 0.0, 0.0699], ["N", 0.6667, 0.3333, 0.0699], ["N", 0.8333, 0.6667, 0.0699], ["N", 0.8333, 0.1667, 0.0699], ["Ga", 0.0, 0.5, 0.1121], ["Ga", 0.1667, 0.8333, 0.1121], ["Ga", 0.0, 0.0, 0.1121], ["Ga", 0.1667, 0.3333, 0.1121], ["Ga", 0.3333, 0.6667, 0.1121], ["Ga", 0.3333, 0.1667, 0.1121], ["Ga", 0.5, 0.5, 0.1121], ["Ga", 0.6667, 0.8333, 0.1121], ["Ga", 0.5, 0.0, 0.1121], ["Ga", 0.6667, 0.3333, 0.1121], ["Ga", 0.8333, 0.6667, 0.1121], ["Ga", 0.8333, 0.1667, 0.1121], ["N", 0.1667, 0.6667, 0.126], ["N", 0.3333, 1.0, 0.126], ["N", 0.1667, 0.1667, 0.126], ["N", 0.3333, 0.5, 0.126], ["N", 0.5, 0.8333, 0.126], ["N", 0.5, 0.3333, 0.126], ["N", 0.6667, 0.6667, 0.126], ["N", 0.8333, 1.0, 0.126], ["N", 0.6667, 0.1667, 0.126], ["N", 0.8333, 0.5, 0.126], ["N", 0.0, 0.8333, 0.126], ["N", 1.0, 0.3333, 0.126], ["Ga", 0.1667, 0.6667, 0.1682], ["Ga", 0.3333, 1.0, 0.1682], ["Ga", 0.1667, 0.1667, 0.1682], ["Ga", 0.3333, 0.5, 0.1682], ["Ga", 0.5, 0.8333, 0.1682], ["Ga", 0.5, 0.3333, 0.1682], ["Ga", 0.6667, 0.6667, 0.1682], ["Ga", 0.8333, 1.0, 0.1682], ["Ga", 0.6667, 0.1667, 0.1682], ["Ga", 0.8333, 0.5, 0.1682], ["Ga", 0.0, 0.8333, 0.1682], ["Ga", 1.0, 0.3333, 0.1682], ["N", 0.0, 0.5, 0.182], ["N", 0.1667, 0.8333, 0.182], ["N", 0.0, 0.0, 0.182], ["N", 0.1667, 0.3333, 0.182], ["N", 0.3333, 0.6667, 0.182], ["N", 0.3333, 0.1667, 0.182], ["N", 0.5, 0.5, 0.182], ["N", 0.6667, 0.8333, 0.182], ["N", 0.5, 0.0, 0.182], ["N", 0.6667, 0.3333, 0.182], ["N", 0.8333, 0.6667, 0.182], ["N", 0.8333, 0.1667, 0.182], ["Ga", 0.0, 0.5, 0.2243], ["Ga", 0.1667, 0.8333, 0.2243], ["Ga", 0.0, 0.0, 0.2243], ["Ga", 0.1667, 0.3333, 0.2243], ["Ga", 0.3333, 0.6667, 0.2243], ["Ga", 0.3333, 0.1667, 0.2243], ["Ga", 0.5, 0.5, 0.2243], ["Ga", 0.6667, 0.8333, 0.2243], ["Ga", 0.5, 0.0, 0.2243], ["Ga", 0.6667, 0.3333, 0.2243], ["Ga", 0.8333, 0.6667, 0.2243], ["Ga", 0.8333, 0.1667, 0.2243], ["N", 0.1667, 0.6667, 0.2381], ["N", 0.3333, 1.0, 0.2381], ["N", 0.1667, 0.1667, 0.2381], ["N", 0.3333, 0.5, 0.2381], ["N", 0.5, 0.8333, 0.2381], ["N", 0.5, 0.3333, 0.2381], ["N", 0.6667, 0.6667, 0.2381], ["N", 0.8333, 1.0, 0.2381], ["N", 0.6667, 0.1667, 0.2381], ["N", 0.8333, 0.5, 0.2381], ["N", 0.0, 0.8333, 0.2381], ["N", 1.0, 0.3333, 0.2381], ["H", 0.3333, 1.0, 0.2601], ["H", 0.1667, 0.1667, 0.2601], ["H", 0.3333, 0.5, 0.2601], ["H", 0.5, 0.8333, 0.2601], ["H", 0.6667, 0.6667, 0.2601], ["H", 0.6667, 0.1667, 0.2601], ["H", 0.8333, 0.5, 0.2601], ["H", 0.0, 0.8333, 0.2601], ["H", 1.0, 0.3333, 0.2601], ["O", 0.3633, 0.7377, 0.9627], ["O", 0.0837, 0.0692, 0.9001], ["O", 0.2652, 0.5646, 0.8564], ["Si", 0.3581, 0.9861, 0.7312], ["Hf", 0.5483, 0.8199, 0.8797], ["Si", 0.2859, 0.6975, 0.8377], ["O", 0.0495, 0.0014, 0.6852], ["O", 0.0052, 0.8667, 0.7737], ["Hf", 0.0701, 0.1904, 0.6749], ["N", 0.3456, 0.5818, 0.7048], ["N", 0.6954, 0.0032, 0.866], ["O", 0.4413, 0.6785, 0.758], ["Hf", 0.8318, 0.8743, 0.6651], ["Hf", 0.6686, 0.1027, 0.7631], ["N", 0.3118, 0.1851, 0.7976], ["O", 0.9741, 0.4817, 0.9551], ["O", 0.7996, 0.5101, 0.6899], ["Si", 0.3726, 0.3403, 0.815], ["O", 0.5333, 0.4078, 0.8262], ["N", 0.3617, 0.2043, 0.9571], ["O", 0.5787, 0.6618, 0.8874], ["O", 0.923, 0.4074, 0.9033], ["O", 0.1417, 0.8238, 0.6462], ["N", 0.7554, 0.8086, 0.7074], ["Hf", 0.2663, 0.0761, 0.8789], ["O", 0.9441, 0.9982, 0.7415], ["O", 0.6623, 0.2958, 0.9611], ["Hf", 0.8153, 0.2821, 0.9409], ["Hf", 0.5391, 0.7242, 0.7192], ["Hf", 0.9046, 0.7917, 0.7366], ["O", 0.694, 0.3586, 0.6429], ["O", 0.358, 0.6905, 0.6467], ["N", 0.9759, 0.207, 0.8537], ["Si", 0.5186, 0.8597, 0.9519], ["N", 0.1496, 0.8386, 0.9594], ["O", 0.7786, 0.7753, 0.8499], ["Hf", 0.0401, 0.1622, 0.9346], ["Si", 0.9204, 0.1492, 0.8175], ["Hf", 0.5839, 0.0647, 0.8365], ["N", 0.651, 0.8358, 0.6456], ["O", 0.207, 0.3375, 0.9066], ["O", 0.993, 0.9931, 0.9592], ["Hf", 0.1427, 0.0744, 0.7684], ["Si", 0.8582, 0.2376, 0.7042], ["Hf", 0.2146, 0.9869, 0.6724], ["N", 0.7052, 0.2627, 0.8506], ["O", 0.9396, 0.7167, 0.8181], ["O", 0.8281, 0.2343, 0.7393], ["O", 0.7172, 0.5298, 0.8783], ["O", 0.1493, 0.7106, 0.8412], ["N", 0.3154, 0.161, 0.6472], ["O", 0.2887, 0.2955, 0.8479], ["O", 0.1234, 0.6145, 0.6977], ["Si", 0.3971, 0.3147, 0.667], ["Si", 0.8128, 0.9755, 0.722], ["O", 0.512, 0.0035, 0.9608], ["O", 0.1441, 0.4891, 0.763], ["Hf", 0.2537, 0.8015, 0.9296], ["O", 0.0228, 0.3414, 0.6935], ["O", 0.3517, 0.9806, 0.6966], ["O", 0.5926, 0.7102, 0.8061], ["O", 0.8866, 0.162, 0.9142], ["Si", 0.1689, 0.3721, 0.7779], ["Si", 0.7313, 0.6807, 0.8797], ["O", 0.7355, 0.2536, 0.6892], ["Hf", 0.9426, 0.9703, 0.8624], ["Si", 0.439, 0.6354, 0.7923], ["Si", 0.5081, 0.8424, 0.6579], ["Hf", 0.9798, 0.646, 0.6729], ["O", 0.8823, 0.1821, 0.9655], ["O", 0.1599, 0.2549, 0.7563], ["O", 0.0385, 0.5322, 0.6459], ["O", 0.3051, 0.8313, 0.744], ["O", 0.4991, 0.068, 0.7969], ["O", 0.2541, 0.044, 0.7408], ["Si", 0.0303, 0.5454, 0.9211], ["Si", 0.3604, 0.074, 0.8113], ["O", 0.5185, 0.0933, 0.7406], ["O", 0.6535, 0.8581, 0.9624], ["O", 0.5201, 0.8518, 0.6927], ["O", 0.0214, 0.7746, 0.7056], ["O", 0.8597, 0.7213, 0.6471], ["Hf", 0.2015, 0.5218, 0.6715], ["O", 0.4866, 0.8495, 0.9175], ["N", 0.9215, 0.9971, 0.8159], ["O", 0.7478, 0.6853, 0.763], ["O", 0.4555, 0.4537, 0.6467], ["O", 0.422, 0.8393, 0.8514], ["O", 0.9621, 0.0532, 0.6402], ["O", 0.1926, 0.6001, 0.9171], ["O", 0.0291, 0.6892, 0.9137], ["Hf", 0.9709, 0.8141, 0.9377], ["O", 0.8523, 0.8062, 0.9001], ["O", 0.6621, 0.1933, 0.9106], ["N", 0.4181, 0.1124, 0.8467], ["O", 0.1485, 0.3496, 0.6444], ["O", 0.1837, 0.321, 0.9601], ["Hf", 0.2378, 0.6351, 0.7339], ["O", 0.4914, 0.9674, 0.6441], ["Si", 0.6834, 0.3591, 0.6773], ["Hf", 0.48, 0.1486, 0.9322], ["Hf", 0.815, 0.2099, 0.8781], ["O", 0.6796, 0.9457, 0.7436], ["O", 0.4487, 0.2785, 0.9005], ["Hf", 0.8134, 0.7821, 0.8023], ["O", 0.4917, 0.518, 0.9598], ["O", 0.8312, 0.6781, 0.9614], ["O", 0.04, 0.2876, 0.8007], ["O", 0.7615, 0.1197, 0.8052], ["O", 0.2701, 0.2927, 0.6888], ["O", 0.3389, 0.6937, 0.8057], ["O", 0.2244, 0.9178, 0.8065], ["Hf", 0.583, 0.3411, 0.8616], ["Hf", 0.3671, 0.3651, 0.9362], ["N", 0.3267, 0.986, 0.9079], ["Si", 0.0963, 0.8169, 0.8295], ["Hf", 0.176, 0.364, 0.8663], ["N", 0.3327, 0.4521, 0.7965], ["N", 0.8551, 0.0861, 0.6943], ["O", 0.5267, 0.3239, 0.6865], ["N", 0.1001, 0.9296, 0.8552]]}, "structure_after_r2scan": {"lattice_angstrom": [[9.567, 5.524, 0.0], [-9.567, 5.524, 0.0], [0.0, 0.0, 46.318]], "sites_fractional": [["Ga", 0.0009, 0.5019, 0.6064], ["Ga", 0.1635, 0.8321, 0.6061], ["Ga", 0.9977, 0.0093, 0.604], ["Ga", 0.1664, 0.3343, 0.6058], ["Ga", 0.3347, 0.6699, 0.6052], ["Ga", 0.3322, 0.1633, 0.6072], ["Ga", 0.4937, 0.4908, 0.6085], ["Ga", 0.6596, 0.8289, 0.6051], ["Ga", 0.4963, 0.9961, 0.6059], ["Ga", 0.6692, 0.3378, 0.6061], ["Ga", 0.8327, 0.6717, 0.6069], ["Ga", 0.8315, 0.1612, 0.6], ["N", 0.167, 0.6676, 0.5919], ["N", 0.3307, 0.9971, 0.5921], ["N", 0.1682, 0.1706, 0.5916], ["N", 0.3329, 0.5012, 0.5927], ["N", 0.4973, 0.8323, 0.5903], ["N", 0.4996, 0.3299, 0.5922], ["N", 0.661, 0.6597, 0.5931], ["N", 0.8256, 0.9941, 0.5892], ["N", 0.6652, 0.1666, 0.5928], ["N", 0.8372, 0.5068, 0.5924], ["N", 0.999, 0.8394, 0.5924], ["N", 0.997, 0.3327, 0.5921], ["Ga", 0.1674, 0.6674, 0.5499], ["Ga", 0.3327, 0.9997, 0.5502], ["Ga", 0.1677, 0.1675, 0.5498], ["Ga", 0.3343, 0.5006, 0.5503], ["Ga", 0.4996, 0.8331, 0.5492], ["Ga", 0.4996, 0.3331, 0.5504], ["Ga", 0.6655, 0.6647, 0.5506], ["Ga", 0.8321, 0.998, 0.5481], ["Ga", 0.6649, 0.1666, 0.5496], ["Ga", 0.8342, 0.5016, 0.5502], ["Ga", 0.9999, 0.8338, 0.5501], ["Ga", 0.001, 0.3347, 0.5494], ["N", 0.0, 0.5, 0.5359], ["N", 0.1667, 0.8333, 0.5359], ["N", 0.0, 0.0, 0.5359], ["N", 0.1667, 0.3333, 0.5359], ["N", 0.3333, 0.6667, 0.5359], ["N", 0.3333, 0.1667, 0.5359], ["N", 0.5, 0.5, 0.5359], ["N", 0.6667, 0.8333, 0.5359], ["N", 0.5, 0.0, 0.5359], ["N", 0.6667, 0.3333, 0.5359], ["N", 0.8333, 0.6667, 0.5359], ["N", 0.8333, 0.1667, 0.5359], ["Ga", 0.0, 0.5, 0.4936], ["Ga", 0.1667, 0.8333, 0.4936], ["Ga", 0.0, 0.0, 0.4936], ["Ga", 0.1667, 0.3333, 0.4936], ["Ga", 0.3333, 0.6667, 0.4936], ["Ga", 0.3333, 0.1667, 0.4936], ["Ga", 0.5, 0.5, 0.4936], ["Ga", 0.6667, 0.8333, 0.4936], ["Ga", 0.5, 0.0, 0.4936], ["Ga", 0.6667, 0.3333, 0.4936], ["Ga", 0.8333, 0.6667, 0.4936], ["Ga", 0.8333, 0.1667, 0.4936], ["N", 0.1667, 0.6667, 0.4798], ["N", 0.3333, 1.0, 0.4798], ["N", 0.1667, 0.1667, 0.4798], ["N", 0.3333, 0.5, 0.4798], ["N", 0.5, 0.8333, 0.4798], ["N", 0.5, 0.3333, 0.4798], ["N", 0.6667, 0.6667, 0.4798], ["N", 0.8333, 1.0, 0.4798], ["N", 0.6667, 0.1667, 0.4798], ["N", 0.8333, 0.5, 0.4798], ["N", 0.0, 0.8333, 0.4798], ["N", 1.0, 0.3333, 0.4798], ["Ga", 0.1667, 0.6667, 0.4375], ["Ga", 0.3333, 1.0, 0.4375], ["Ga", 0.1667, 0.1667, 0.4375], ["Ga", 0.3333, 0.5, 0.4375], ["Ga", 0.5, 0.8333, 0.4375], ["Ga", 0.5, 0.3333, 0.4375], ["Ga", 0.6667, 0.6667, 0.4375], ["Ga", 0.8333, 1.0, 0.4375], ["Ga", 0.6667, 0.1667, 0.4375], ["Ga", 0.8333, 0.5, 0.4375], ["Ga", 0.0, 0.8333, 0.4375], ["Ga", 1.0, 0.3333, 0.4375], ["N", 0.0, 0.5, 0.4237], ["N", 0.1667, 0.8333, 0.4237], ["N", 0.0, 0.0, 0.4237], ["N", 0.1667, 0.3333, 0.4237], ["N", 0.3333, 0.6667, 0.4237], ["N", 0.3333, 0.1667, 0.4237], ["N", 0.5, 0.5, 0.4237], ["N", 0.6667, 0.8333, 0.4237], ["N", 0.5, 0.0, 0.4237], ["N", 0.6667, 0.3333, 0.4237], ["N", 0.8333, 0.6667, 0.4237], ["N", 0.8333, 0.1667, 0.4237], ["Ga", 0.0, 0.5, 0.3815], ["Ga", 0.1667, 0.8333, 0.3815], ["Ga", 0.0, 0.0, 0.3815], ["Ga", 0.1667, 0.3333, 0.3815], ["Ga", 0.3333, 0.6667, 0.3815], ["Ga", 0.3333, 0.1667, 0.3815], ["Ga", 0.5, 0.5, 0.3815], ["Ga", 0.6667, 0.8333, 0.3815], ["Ga", 0.5, 0.0, 0.3815], ["Ga", 0.6667, 0.3333, 0.3815], ["Ga", 0.8333, 0.6667, 0.3815], ["Ga", 0.8333, 0.1667, 0.3815], ["N", 0.1667, 0.6667, 0.3676], ["N", 0.3333, 1.0, 0.3676], ["N", 0.1667, 0.1667, 0.3676], ["N", 0.3333, 0.5, 0.3676], ["N", 0.5, 0.8333, 0.3676], ["N", 0.5, 0.3333, 0.3676], ["N", 0.6667, 0.6667, 0.3676], ["N", 0.8333, 1.0, 0.3676], ["N", 0.6667, 0.1667, 0.3676], ["N", 0.8333, 0.5, 0.3676], ["N", 0.0, 0.8333, 0.3676], ["N", 1.0, 0.3333, 0.3676], ["H", 0.3333, 1.0, 0.3456], ["H", 0.1667, 0.1667, 0.3456], ["H", 0.3333, 0.5, 0.3456], ["H", 0.5, 0.8333, 0.3456], ["H", 0.6667, 0.6667, 0.3456], ["H", 0.6667, 0.1667, 0.3456], ["H", 0.8333, 0.5, 0.3456], ["H", 0.0, 0.8333, 0.3456], ["H", 1.0, 0.3333, 0.3456], ["Ga", 0.0002, 0.5007, 0.998], ["Ga", 0.166, 0.8357, 0.9986], ["Ga", 0.0008, 0.9963, 0.0008], ["Ga", 0.1699, 0.3327, 0.9993], ["Ga", 0.3341, 0.6699, 0.002], ["Ga", 0.3363, 0.1698, 0.9971], ["Ga", 0.5028, 0.503, 0.9986], ["Ga", 0.6696, 0.834, 0.0018], ["Ga", 0.5023, 0.0021, 0.0026], ["Ga", 0.665, 0.3299, 0.9998], ["Ga", 0.8334, 0.6668, 0.9998], ["Ga", 0.8409, 0.1656, 0.004], ["N", 0.1642, 0.6656, 0.0131], ["N", 0.3352, 0.0032, 0.0133], ["N", 0.1683, 0.1654, 0.0133], ["N", 0.3344, 0.5016, 0.0131], ["N", 0.5022, 0.8353, 0.0155], ["N", 0.5023, 0.3357, 0.0133], ["N", 0.6671, 0.6664, 0.0139], ["N", 0.8364, 0.997, 0.0153], ["N", 0.6713, 0.1665, 0.0148], ["N", 0.8338, 0.498, 0.0125], ["N", 0.9998, 0.8318, 0.0147], ["N", 0.0076, 0.3404, 0.0139], ["Ga", 0.1655, 0.6664, 0.0555], ["Ga", 0.3327, 0.0008, 0.0555], ["Ga", 0.1674, 0.1664, 0.0555], ["Ga", 0.3336, 0.4998, 0.0556], ["Ga", 0.5005, 0.8338, 0.057], ["Ga", 0.4999, 0.3334, 0.0554], ["Ga", 0.6665, 0.666, 0.0559], ["Ga", 0.834, 0.9989, 0.0569], ["Ga", 0.6669, 0.1669, 0.0566], ["Ga", 0.8336, 0.4998, 0.0553], ["Ga", 1.0, 0.8331, 0.0561], ["Ga", 0.0026, 0.3361, 0.0561], ["N", 0.0, 0.5, 0.0699], ["N", 0.1667, 0.8333, 0.0699], ["N", 0.0, 0.0, 0.0699], ["N", 0.1667, 0.3333, 0.0699], ["N", 0.3333, 0.6667, 0.0699], ["N", 0.3333, 0.1667, 0.0699], ["N", 0.5, 0.5, 0.0699], ["N", 0.6667, 0.8333, 0.0699], ["N", 0.5, 0.0, 0.0699], ["N", 0.6667, 0.3333, 0.0699], ["N", 0.8333, 0.6667, 0.0699], ["N", 0.8333, 0.1667, 0.0699], ["Ga", 0.0, 0.5, 0.1121], ["Ga", 0.1667, 0.8333, 0.1121], ["Ga", 0.0, 0.0, 0.1121], ["Ga", 0.1667, 0.3333, 0.1121], ["Ga", 0.3333, 0.6667, 0.1121], ["Ga", 0.3333, 0.1667, 0.1121], ["Ga", 0.5, 0.5, 0.1121], ["Ga", 0.6667, 0.8333, 0.1121], ["Ga", 0.5, 0.0, 0.1121], ["Ga", 0.6667, 0.3333, 0.1121], ["Ga", 0.8333, 0.6667, 0.1121], ["Ga", 0.8333, 0.1667, 0.1121], ["N", 0.1667, 0.6667, 0.126], ["N", 0.3333, 1.0, 0.126], ["N", 0.1667, 0.1667, 0.126], ["N", 0.3333, 0.5, 0.126], ["N", 0.5, 0.8333, 0.126], ["N", 0.5, 0.3333, 0.126], ["N", 0.6667, 0.6667, 0.126], ["N", 0.8333, 1.0, 0.126], ["N", 0.6667, 0.1667, 0.126], ["N", 0.8333, 0.5, 0.126], ["N", 0.0, 0.8333, 0.126], ["N", 1.0, 0.3333, 0.126], ["Ga", 0.1667, 0.6667, 0.1682], ["Ga", 0.3333, 1.0, 0.1682], ["Ga", 0.1667, 0.1667, 0.1682], ["Ga", 0.3333, 0.5, 0.1682], ["Ga", 0.5, 0.8333, 0.1682], ["Ga", 0.5, 0.3333, 0.1682], ["Ga", 0.6667, 0.6667, 0.1682], ["Ga", 0.8333, 1.0, 0.1682], ["Ga", 0.6667, 0.1667, 0.1682], ["Ga", 0.8333, 0.5, 0.1682], ["Ga", 0.0, 0.8333, 0.1682], ["Ga", 1.0, 0.3333, 0.1682], ["N", 0.0, 0.5, 0.182], ["N", 0.1667, 0.8333, 0.182], ["N", 0.0, 0.0, 0.182], ["N", 0.1667, 0.3333, 0.182], ["N", 0.3333, 0.6667, 0.182], ["N", 0.3333, 0.1667, 0.182], ["N", 0.5, 0.5, 0.182], ["N", 0.6667, 0.8333, 0.182], ["N", 0.5, 0.0, 0.182], ["N", 0.6667, 0.3333, 0.182], ["N", 0.8333, 0.6667, 0.182], ["N", 0.8333, 0.1667, 0.182], ["Ga", 0.0, 0.5, 0.2243], ["Ga", 0.1667, 0.8333, 0.2243], ["Ga", 0.0, 0.0, 0.2243], ["Ga", 0.1667, 0.3333, 0.2243], ["Ga", 0.3333, 0.6667, 0.2243], ["Ga", 0.3333, 0.1667, 0.2243], ["Ga", 0.5, 0.5, 0.2243], ["Ga", 0.6667, 0.8333, 0.2243], ["Ga", 0.5, 0.0, 0.2243], ["Ga", 0.6667, 0.3333, 0.2243], ["Ga", 0.8333, 0.6667, 0.2243], ["Ga", 0.8333, 0.1667, 0.2243], ["N", 0.1667, 0.6667, 0.2381], ["N", 0.3333, 1.0, 0.2381], ["N", 0.1667, 0.1667, 0.2381], ["N", 0.3333, 0.5, 0.2381], ["N", 0.5, 0.8333, 0.2381], ["N", 0.5, 0.3333, 0.2381], ["N", 0.6667, 0.6667, 0.2381], ["N", 0.8333, 1.0, 0.2381], ["N", 0.6667, 0.1667, 0.2381], ["N", 0.8333, 0.5, 0.2381], ["N", 0.0, 0.8333, 0.2381], ["N", 1.0, 0.3333, 0.2381], ["H", 0.3333, 1.0, 0.2601], ["H", 0.1667, 0.1667, 0.2601], ["H", 0.3333, 0.5, 0.2601], ["H", 0.5, 0.8333, 0.2601], ["H", 0.6667, 0.6667, 0.2601], ["H", 0.6667, 0.1667, 0.2601], ["H", 0.8333, 0.5, 0.2601], ["H", 0.0, 0.8333, 0.2601], ["H", 1.0, 0.3333, 0.2601], ["O", 0.3599, 0.726, 0.963], ["O", 0.0657, 0.0279, 0.9027], ["O", 0.2473, 0.529, 0.8557], ["Si", 0.3493, 0.9626, 0.7324], ["Hf", 0.5344, 0.7876, 0.8801], ["Si", 0.2724, 0.6648, 0.8374], ["O", 0.0424, 0.9931, 0.6832], ["O", 0.9835, 0.8136, 0.7718], ["Hf", 0.0694, 0.1849, 0.6757], ["N", 0.3369, 0.5717, 0.7047], ["N", 0.6799, 0.9725, 0.8671], ["O", 0.4289, 0.6485, 0.7581], ["Hf", 0.8271, 0.8683, 0.6654], ["Hf", 0.6601, 0.0827, 0.7638], ["N", 0.303, 0.1555, 0.7978], ["O", 0.9708, 0.4703, 0.9549], ["O", 0.7957, 0.5051, 0.6929], ["Si", 0.3659, 0.3106, 0.8145], ["O", 0.5268, 0.3785, 0.8257], ["N", 0.3583, 0.1939, 0.9565], ["O", 0.5652, 0.6284, 0.8882], ["O", 0.9192, 0.3899, 0.9032], ["O", 0.1389, 0.817, 0.6462], ["N", 0.7448, 0.7918, 0.7066], ["Hf", 0.2597, 0.0541, 0.8791], ["O", 0.9305, 0.9607, 0.7427], ["O", 0.6603, 0.2848, 0.9609], ["Hf", 0.8121, 0.2688, 0.9406], ["Hf", 0.5308, 0.7127, 0.72], ["Hf", 0.881, 0.7519, 0.7354], ["O", 0.7103, 0.37, 0.6439], ["O", 0.3557, 0.6871, 0.6466], ["N", 0.9615, 0.1603, 0.8546], ["Si", 0.5151, 0.8473, 0.9518], ["N", 0.1483, 0.8279, 0.9591], ["O", 0.7624, 0.7471, 0.8495], ["Hf", 0.0373, 0.1477, 0.9345], ["Si", 0.9135, 0.1157, 0.8175], ["Hf", 0.573, 0.0327, 0.8365], ["N", 0.6489, 0.8327, 0.6453], ["O", 0.1987, 0.3035, 0.9046], ["O", 0.9925, 0.983, 0.9601], ["Hf", 0.1196, 0.0275, 0.7721], ["Si", 0.855, 0.2243, 0.7056], ["Hf", 0.2082, 0.9751, 0.6734], ["N", 0.6964, 0.2307, 0.85], ["O", 0.9259, 0.6889, 0.8193], ["O", 0.8194, 0.2187, 0.7404], ["O", 0.709, 0.502, 0.8773], ["O", 0.1389, 0.683, 0.8409], ["N", 0.3144, 0.1479, 0.6471], ["O", 0.2817, 0.2649, 0.8477], ["O", 0.1113, 0.5993, 0.699], ["Si", 0.3957, 0.3012, 0.6669], ["Si", 0.807, 0.9551, 0.7231], ["O", 0.5093, 0.9916, 0.9605], ["O", 0.134, 0.4517, 0.7625], ["Hf", 0.25, 0.7842, 0.9296], ["O", 0.0182, 0.3303, 0.6942], ["O", 0.3422, 0.9647, 0.6978], ["O", 0.5784, 0.6813, 0.8067], ["O", 0.8808, 0.1435, 0.9149], ["Si", 0.1578, 0.3377, 0.7791], ["Si", 0.7179, 0.6505, 0.8791], ["O", 0.7388, 0.2474, 0.6892], ["Hf", 0.9318, 0.9365, 0.8633], ["Si", 0.4262, 0.6042, 0.7922], ["Si", 0.5061, 0.8381, 0.6582], ["Hf", 0.9734, 0.636, 0.673], ["O", 0.8841, 0.1749, 0.9657], ["O", 0.1345, 0.2079, 0.7598], ["O", 0.0364, 0.5282, 0.6455], ["O", 0.3068, 0.8076, 0.7439], ["O", 0.4855, 0.0335, 0.7971], ["O", 0.2392, 0.0079, 0.744], ["Si", 0.0274, 0.5293, 0.9206], ["Si", 0.3495, 0.0443, 0.8115], ["O", 0.5105, 0.0725, 0.7412], ["O", 0.6505, 0.8473, 0.9624], ["O", 0.517, 0.8429, 0.6929], ["O", 0.0197, 0.7733, 0.7034], ["O", 0.8552, 0.7149, 0.647], ["Hf", 0.1968, 0.5186, 0.6715], ["O", 0.481, 0.8304, 0.9176], ["N", 0.9213, 0.9668, 0.8132], ["O", 0.7211, 0.6555, 0.7618], ["O", 0.4547, 0.4414, 0.6468], ["O", 0.409, 0.8043, 0.8516], ["O", 0.954, 0.0555, 0.6401], ["O", 0.1898, 0.5814, 0.917], ["O", 0.0295, 0.6758, 0.9139], ["Hf", 0.9735, 0.8094, 0.9362], ["O", 0.8405, 0.7762, 0.8991], ["O", 0.6578, 0.1758, 0.9106], ["N", 0.4083, 0.0813, 0.8469], ["O", 0.1505, 0.3461, 0.6452], ["O", 0.1831, 0.3124, 0.9592], ["Hf", 0.225, 0.6079, 0.735], ["O", 0.4897, 0.9638, 0.6444], ["Si", 0.6865, 0.3542, 0.6783], ["Hf", 0.4766, 0.1349, 0.9317], ["Hf", 0.8039, 0.1786, 0.8782], ["O", 0.6723, 0.9269, 0.7443], ["O", 0.4428, 0.2564, 0.8999], ["Hf", 0.7977, 0.7486, 0.8016], ["O", 0.4876, 0.5061, 0.9594], ["O", 0.8335, 0.6773, 0.9607], ["O", 0.0376, 0.267, 0.8048], ["O", 0.7546, 0.0869, 0.8055], ["O", 0.2691, 0.2756, 0.6891], ["O", 0.3234, 0.6606, 0.8053], ["O", 0.2046, 0.8919, 0.8062], ["Hf", 0.5762, 0.3122, 0.861], ["Hf", 0.3649, 0.3537, 0.9353], ["N", 0.3251, 0.9693, 0.9083], ["Si", 0.0833, 0.788, 0.8303], ["Hf", 0.1623, 0.3283, 0.8643], ["N", 0.3246, 0.4216, 0.7963], ["N", 0.8538, 0.0731, 0.6965], ["O", 0.5267, 0.311, 0.686], ["N", 0.0919, 0.9017, 0.8564]]}, "definitions": "The barrier for holes is the channel's valence edge less the insulator's, and that for electrons is the insulator's conduction edge less the channel's. By our own rule, the glass's valence edge passes over one filled level for every 20 anions, which in oxides usually puts it 0.2 to 0.7 eV under the highest, and with nitrogen can put it further. Its conduction edge passes over up to as many empty levels that are spread over fewer than ten atoms.", "run_times": ["r²SCAN and HSE06 on the channel's crystal (4 atoms): 11 s on 16 vCPUs (Intel Xeon).", "melt, quench and vibrations of the glass with PET-MAD, 6 runs (107 atoms): 1,753 to 2,466 s each on 4 vCPUs (AMD EPYC).", "r²SCAN relaxation of the glass in the DFT code, 6 runs (107 atoms): 233 to 1,098 s each on 16 vCPUs (Intel Xeon).", "levels of the glass in the DFT code, once with HSE06 and twice with dielectric-dependent PBE0, 6 runs (107 atoms): 593 to 858 s each on 16 vCPUs (Intel Xeon).", "melt and quench of the insulator on the channel with PET-MAD, 10 runs (289 atoms): 1,065 to 2,572 s each on 16 vCPUs (AMD EPYC).", "r²SCAN relaxation of the stack in the DFT code, 10 runs (379 atoms): 471 to 1,973 s each on 16 vCPUs (AMD EPYC, Intel Xeon)."]}